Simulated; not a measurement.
{"formula": "ScTiTaO6", "space_group": "P4_2nm", "property": "spin–orbit splittings at the band edges", "method": {"name": "r²SCAN with spin–orbit coupling", "program": "dft", "known_error": "In our tests on 11 semiconductors with no atom heavier than tellurium, r²SCAN's split-off energies were typically 5% under the measured ones (in Carrier and Wei, arXiv:cond-mat/0403409), while its gaps are usually too narrow, and its spin splittings have had only one test against measurement (Sakano et al., arXiv:1205.3005)."}, "notes": ["The bands, and so the gap, were made self-consistent with spin–orbit coupling, with no atom moved.", "Coordinates of k are in the reciprocal axes of the conventional cell.", "The remaining notes are on the crystal's structure and ground state.", "The gap in r²SCAN is typically 20 to 30% too narrow, by our tests."], "values": {"r²SCAN_gap_without_the_coupling_eV": 2.76, "r²SCAN_gap_with_the_coupling_eV": 2.74, "valence_top_at": "Γ", "conduction_bottom_at": "near k = (0.17, 0.17, 0)", "valence_spin_splitting_meV": 0, "valence_spin_splitting_coefficient_α_eV_Å": "under 0.05", "conduction_spin_splitting_meV": 30}, "structure": {"cell": {"a": 4.706, "c": 9.213}, "sites": [["Sc", "2a", 0, 0, 0], ["Ti", "2a", 0, 0, 0.3316], ["Ta", "2a", 0, 0, 0.666], ["O", "4c", 0.1869, 0.1869, 0.4964], ["O", "4c", 0.1999, 0.1999, 0.175], ["O", "4c", 0.2024, 0.2024, 0.8216]], "relaxed_in": "r²SCAN", "starting_structure": "a calculated one from the Alexandria database"}, "ground_state": {"method": "r²SCAN", "program": "dft", "energy_above_hull_meV_per_atom": 28, "magnetic_order": "none"}, "notes_on_the_results": {"notes": ["Without the coupling, neither edge is a threefold level that lies clear of the other bands, so no split-off energy is given.", "Spins at the valence edge: the band's two branches lie within 1 meV of each other. Near Γ they have no splitting that is linear in k, or one with a coefficient under 0.05 eV Å.", "Spins at the conduction edge: the band's two branches lie 30 meV apart. The edge is a valley away from the k-points at which time reversal makes them meet, so it has no linear coefficient. Of such points the band comes nearest to the edge at Γ, 92 meV higher, near which its branches part by 2αk, with α of 0.07 eV Å across [0 0 1] and next to nothing along it."]}, "run_times": {"this_property": ["r²SCAN+SOC single point with band energies (18 atoms, 75 k-points, with a search for the band edges over many further k-points): 41 s on 16 vCPUs (AMD EPYC)."]}}